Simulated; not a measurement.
{"formula": "Mg(VO)2(PO4)2·4H2O", "space_group": "I4/m", "property": "band gap and magnetic moments under pressure", "method": {"name": "r²SCAN+U (U = 1 eV on V), from cells of slightly less and more volume with the shape and atoms relaxed, at 0 K", "program": "dft", "known_error": "In our tests of r²SCAN on nine mostly stiff crystals without moments, the gap's dE/d ln V was on average 1.0 eV from the measured one and its dE/dP 7 meV per GPa, though a soft crystal's error per GPa can be many times that, and those tests say nothing of a magnet's slopes."}, "notes": ["The remaining notes are on the crystal's structure and ground state.", "r²SCAN+U can choose the wrong magnetic order, or give one to a crystal that really has none.", "A U can give moments to a compound with one d electron that really has none, as it does the metal SrVO₃, and VO₂, whose ions really pair."], "caution": "Some of these results are doubtful; see the notes after them.", "values": {"gap_slope_with_pressure_meV_per_GPa": 2.6, "gap_slope_with_log_volume_eV": -0.21, "least_direct_gap_slope_with_log_volume_eV": -0.3, "log_moment_slope_with_log_volume": 0.25, "hydrostatic_bulk_modulus_GPa": 78.6}, "structure": {"cell": {"a": 6.252, "c": 13.419}, "sites": [["Mg", "2a", 0, 0, 0], ["V", "4e", 0, 0, 0.2761], ["H", "16i", 0.1339, 0.3236, 0.4411], ["P", "4d", 0, 0.5, 0.25], ["O", "4e", 0, 0, 0.1567], ["O", "8h", 0.1833, 0.725, 0], ["O", "16i", 0.0165, 0.3026, 0.3181]], "relaxed_in": "r²SCAN+U (U = 1 eV on V)", "starting_structure": "a calculated one from the Alexandria database"}, "ground_state": {"method": "r²SCAN+U", "program": "dft", "energy_above_hull_meV_per_atom": 0, "band_gap_eV": 2.16, "magnetic_order": "ferromagnetic", "kind_of_order_is_decided_in_this_method": false}, "notes_on_the_results": {"notes": ["With 2% less and more volume (steps of 0.02 in ln V), and the shape and atoms relaxed, in the same magnetic order, the pressure changes by +1.64 and −1.50 GPa, which is a bulk modulus of 78.6 GPa. Each 1% of volume changes a by 0.27% and c by 0.46%.", "The r²SCAN+U gap changes by +4 meV when squeezed and by −4 meV when stretched, so dE/d ln V is −0.21 eV and dE/dP is 2.6 meV per GPa.", "The least direct gap changes by +5 meV when squeezed and by −7 meV when stretched, so its dE/d ln V is −0.30 eV and its dE/dP is 3.8 meV per GPa.", "The integral of the spin density's size, which is 0.10 μB per atom, changes by −0.50% when squeezed and by +0.50% when stretched, so d ln m/d ln V is 0.25. The net moment doesn't change.", "A slope of under 1 eV in the volume is within the method's error, so even its sign is unsure.", "The remaining notes are on the crystal's structure and ground state.", "The magnetic order is undecided, since the lowest states are too close to rank with confidence.", "The gap depends on the order: in r²SCAN+U and on the same k-points, another state, with opposed spins and no net moment, has a gap that is 0.24 eV wider."]}, "run_times": {"this_property": ["r²SCAN+U relaxation in a fixed cell, 5 runs (27 atoms, 144 k-points, spin-polarised): from 13 s (2 steps) to 55 s (6 steps) on 16 vCPUs, summing to 2.5 min.", "r²SCAN+U single point with band energies, 3 runs (27 atoms, 144 k-points, bands at 38 k-points, spin-polarised): 12 to 25 s each on 16 vCPUs (Intel Xeon), summing to 53 s.", "Together these used 54 vCPU-minutes."]}}